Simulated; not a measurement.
{"formula": "CaLaFeCrO6", "space_group": "Pc", "property": "infrared spectrum", "method": {"name": "r²SCAN+U (U = 2.5 eV on Fe and 1 eV on Cr), from the harmonic vibrations at Γ and the Born charges, with those charges from Berry phases, and with the electronic permittivity in HSE06", "program": "dft", "known_error": "In our tests of r²SCAN on 200 measured infrared and Raman lines of 41 crystals, half of the frequencies were within 1.6% and nine in ten within 7%, soft ones worst, but no intensity was compared with a measurement; none of those tests was on a magnet."}, "notes": ["In our tests HSE06's electronic permittivity was 5% below the measured one in MnO, and 7 to 25% below PBEsol+U's in four oxides.", "By symmetry, the optical modes are 28A′ + 29A″, seen in both Raman and infrared spectra.", "Only a few kinds of bond are examined in naming a mode's motion, so it may also stretch others.", "The lines are at their harmonic, transverse frequencies. Stability away from Γ wasn't calculated. Intensities are areas, averaged over directions and for a mole of the formula as it's written. A relative one has the largest as 100. Brackets give the direction of the field that is absorbed. Only the main shares of the kinetic energy are given.", "The remaining notes are on the crystal's structure and ground state.", "In our tests on oxides, the gap in r²SCAN with a U missed measured ones by 0.5 eV on average, and was about as often too wide as too narrow.", "r²SCAN+U can choose the wrong magnetic order, or give one to a crystal that really has none."], "caution": "Some of these results are doubtful; see the notes after them.", "values": {"infrared_active_lines": 57, "strongest_line_cm-1": 224, "its_intensity_km_per_mol": 1438, "total_intensity_km_per_mol": 14620, "highest_polar_longitudinal_frequency_cm-1": 742, "lines": [{"frequency_cm-1": 92, "symmetry": "A′ (⊥ b)", "relative_intensity": 3, "raman_active": true, "kinetic_energy": "La 84%"}, {"frequency_cm-1": 97, "symmetry": "A″ (∥ b)", "relative_intensity": 2, "raman_active": true, "kinetic_energy": "La 62%, Ca 15%"}, {"frequency_cm-1": 107, "symmetry": "A″ (∥ b)", "relative_intensity": 0, "raman_active": true, "kinetic_energy": "La 87%"}, {"frequency_cm-1": 135, "symmetry": "A′ (⊥ b)", "relative_intensity": 2, "raman_active": true, "kinetic_energy": "O 57%, Ca 26%"}, {"frequency_cm-1": 150, "symmetry": "A″ (∥ b)", "relative_intensity": 34, "raman_active": true, "kinetic_energy": "Fe 35%, O 26%, Cr 21%"}, {"frequency_cm-1": 156, "symmetry": "A′ (⊥ b)", "relative_intensity": 19, "raman_active": true, "kinetic_energy": "Ca 32%, O 21%, Cr 21%"}, {"frequency_cm-1": 157, "symmetry": "A″ (∥ b)", "relative_intensity": 10, "raman_active": true, "kinetic_energy": "O 50%, La 34%"}, {"frequency_cm-1": 157, "symmetry": "A′ (⊥ b)", "relative_intensity": 10, "raman_active": true, "kinetic_energy": "Fe 36%, Ca 19%, O 18%"}, {"frequency_cm-1": 157, "symmetry": "A″ (∥ b)", "relative_intensity": 0, "raman_active": true, "kinetic_energy": "O 86%"}, {"frequency_cm-1": 162, "symmetry": "A′ (⊥ b)", "relative_intensity": 21, "raman_active": true, "kinetic_energy": "La 49%, O 21%, Ca 19%"}, {"frequency_cm-1": 166, "symmetry": "A″ (∥ b)", "relative_intensity": 3, "raman_active": true, "kinetic_energy": "O 35%, Ca 26%, La 22%"}, {"frequency_cm-1": 170, "symmetry": "A″ (∥ b)", "relative_intensity": 13, "raman_active": true, "kinetic_energy": "O 43%, Ca 40%"}, {"frequency_cm-1": 175, "symmetry": "A′ (⊥ b)", "relative_intensity": 20, "raman_active": true, "kinetic_energy": "La 40%, O 32%"}, {"frequency_cm-1": 182, "symmetry": "A″ (∥ b)", "relative_intensity": 5, "raman_active": true, "kinetic_energy": "Fe 40%, Cr 36%"}, {"frequency_cm-1": 183, "symmetry": "A′ (⊥ b)", "relative_intensity": 49, "raman_active": true, "kinetic_energy": "Ca 63%, O 21%"}, {"frequency_cm-1": 199, "symmetry": "A″ (∥ b)", "relative_intensity": 37, "raman_active": true, "kinetic_energy": "Ca 65%, O 23%"}, {"frequency_cm-1": 212, "symmetry": "A″ (∥ b)", "relative_intensity": 4, "raman_active": true, "kinetic_energy": "Ca 71%"}, {"frequency_cm-1": 224, "symmetry": "A′ (⊥ b)", "relative_intensity": 100, "raman_active": true, "kinetic_energy": "O 31%, Fe 30%, Ca 26%"}, {"frequency_cm-1": 229, "symmetry": "A′ (⊥ b)", "relative_intensity": 61, "raman_active": true, "kinetic_energy": "Ca 49%, O 25%, Fe 23%"}, {"frequency_cm-1": 233, "symmetry": "A″ (∥ b)", "relative_intensity": 57, "raman_active": true, "kinetic_energy": "O 52%, Fe 30%"}, {"frequency_cm-1": 240, "symmetry": "A′ (⊥ b)", "relative_intensity": 88, "raman_active": true, "kinetic_energy": "O 62%, Fe 26%"}, {"frequency_cm-1": 262, "symmetry": "A″ (∥ b)", "relative_intensity": 4, "raman_active": true, "kinetic_energy": "O 65%, Fe 21%"}, {"frequency_cm-1": 269, "symmetry": "A′ (⊥ b)", "relative_intensity": 1, "raman_active": true, "kinetic_energy": "O 94%"}, {"frequency_cm-1": 279, "symmetry": "A′ (⊥ b)", "relative_intensity": 32, "raman_active": true, "kinetic_energy": "O 58%, Fe 29%"}, {"frequency_cm-1": 279, "symmetry": "A″ (∥ b)", "relative_intensity": 12, "raman_active": true, "kinetic_energy": "O 75%"}, {"frequency_cm-1": 290, "symmetry": "A′ (⊥ b)", "relative_intensity": 2, "raman_active": true, "kinetic_energy": "O 93%"}, {"frequency_cm-1": 303, "symmetry": "A″ (∥ b)", "relative_intensity": 1, "raman_active": true, "kinetic_energy": "O 70%, Fe 16%"}, {"frequency_cm-1": 308, "symmetry": "A″ (∥ b)", "relative_intensity": 27, "raman_active": true, "kinetic_energy": "O 45%, Fe 40%"}, {"frequency_cm-1": 319, "symmetry": "A′ (⊥ b)", "relative_intensity": 9, "raman_active": true, "kinetic_energy": "O 84%"}, {"frequency_cm-1": 323, "symmetry": "A″ (∥ b)", "relative_intensity": 1, "raman_active": true, "kinetic_energy": "O 80%"}, {"frequency_cm-1": 327, "symmetry": "A′ (⊥ b)", "relative_intensity": 22, "raman_active": true, "kinetic_energy": "O 74%, Fe 17%"}, {"frequency_cm-1": 344, "symmetry": "A′ (⊥ b)", "relative_intensity": 2, "raman_active": true, "kinetic_energy": "O 97%"}, {"frequency_cm-1": 347, "symmetry": "A″ (∥ b)", "relative_intensity": 1, "raman_active": true, "kinetic_energy": "O 75%, Cr 18%"}, {"frequency_cm-1": 362, "symmetry": "A′ (⊥ b)", "relative_intensity": 25, "raman_active": true, "kinetic_energy": "O 43%, Cr 38%, Fe 18%"}, {"frequency_cm-1": 377, "symmetry": "A″ (∥ b)", "relative_intensity": 0, "raman_active": true, "kinetic_energy": "O 97%"}, {"frequency_cm-1": 378, "symmetry": "A′ (⊥ b)", "relative_intensity": 26, "raman_active": true, "kinetic_energy": "Cr 48%, O 28%, Fe 22%"}, {"frequency_cm-1": 383, "symmetry": "A″ (∥ b)", "relative_intensity": 34, "raman_active": true, "kinetic_energy": "Cr 59%, O 21%, Fe 18%"}, {"frequency_cm-1": 396, "symmetry": "A′ (⊥ b)", "relative_intensity": 57, "raman_active": true, "kinetic_energy": "O 52%, Cr 42%"}, {"frequency_cm-1": 428, "symmetry": "A″ (∥ b)", "relative_intensity": 0, "raman_active": true, "kinetic_energy": "O 91%"}, {"frequency_cm-1": 429, "symmetry": "A′ (⊥ b)", "relative_intensity": 0, "raman_active": true, "kinetic_energy": "O 91%"}, {"frequency_cm-1": 442, "symmetry": "A′ (⊥ b)", "relative_intensity": 7, "raman_active": true, "kinetic_energy": "O 60%, Cr 30%"}, {"frequency_cm-1": 447, "symmetry": "A″ (∥ b)", "relative_intensity": 9, "raman_active": true, "kinetic_energy": "O 59%, Cr 31%"}, {"frequency_cm-1": 456, "symmetry": "A′ (⊥ b)", "relative_intensity": 1, "raman_active": true, "kinetic_energy": "O 93%"}, {"frequency_cm-1": 472, "symmetry": "A″ (∥ b)", "relative_intensity": 0, "raman_active": true, "kinetic_energy": "O 89%"}, {"frequency_cm-1": 475, "symmetry": "A′ (⊥ b)", "relative_intensity": 0, "raman_active": true, "kinetic_energy": "O 96%", "motion": "stretches Cr–O and Fe–O"}, {"frequency_cm-1": 488, "symmetry": "A″ (∥ b)", "relative_intensity": 0, "raman_active": true, "kinetic_energy": "O 97%", "motion": "stretches Fe–O"}, {"frequency_cm-1": 507, "symmetry": "A″ (∥ b)", "relative_intensity": 0, "raman_active": true, "kinetic_energy": "O 99%", "motion": "stretches Cr–O and Fe–O"}, {"frequency_cm-1": 511, "symmetry": "A′ (⊥ b)", "relative_intensity": 3, "raman_active": true, "kinetic_energy": "O 94%", "motion": "stretches Cr–O and Fe–O"}, {"frequency_cm-1": 527, "symmetry": "A″ (∥ b)", "relative_intensity": 18, "raman_active": true, "kinetic_energy": "O 94%", "motion": "stretches Cr–O"}, {"frequency_cm-1": 530, "symmetry": "A′ (⊥ b)", "relative_intensity": 0, "raman_active": true, "kinetic_energy": "O 100%", "motion": "stretches Cr–O and Fe–O"}, {"frequency_cm-1": 535, "symmetry": "A″ (∥ b)", "relative_intensity": 55, "raman_active": true, "kinetic_energy": "O 94%", "motion": "stretches Fe–O and Cr–O"}, {"frequency_cm-1": 547, "symmetry": "A′ (⊥ b)", "relative_intensity": 64, "raman_active": true, "kinetic_energy": "O 98%", "motion": "stretches Cr–O and Fe–O"}, {"frequency_cm-1": 550, "symmetry": "A″ (∥ b)", "relative_intensity": 3, "raman_active": true, "kinetic_energy": "O 77%, Cr 19%", "motion": "stretches Cr–O"}, {"frequency_cm-1": 557, "symmetry": "A′ (⊥ b)", "relative_intensity": 58, "raman_active": true, "kinetic_energy": "O 97%", "motion": "stretches Cr–O and Fe–O"}, {"frequency_cm-1": 667, "symmetry": "A″ (∥ b)", "relative_intensity": 0, "raman_active": true, "kinetic_energy": "O 98%", "motion": "stretches Cr–O and Fe–O"}, {"frequency_cm-1": 691, "symmetry": "A″ (∥ b)", "relative_intensity": 0, "raman_active": true, "kinetic_energy": "O 100%", "motion": "stretches Fe–O and Cr–O"}, {"frequency_cm-1": 729, "symmetry": "A′ (⊥ b)", "relative_intensity": 0, "raman_active": true, "kinetic_energy": "O 100%", "motion": "stretches Cr–O and Fe–O"}]}, "structure": {"cell": {"a": 5.451, "b": 5.467, "c": 9.368, "beta": 125.39}, "sites": [["Ca", "2a", 0, 0.2116, 0], ["La", "2a", 0.4827, 0.276, 0.4988], ["Fe", "2a", 0.2385, 0.252, 0.7492], ["Cr", "2a", 0.739, 0.249, 0.2488], ["O", "2a", 0.0549, 0.0301, 0.2865], ["O", "2a", 0.4151, 0.4623, 0.2087], ["O", "2a", 0.4957, 0.0224, 0.7173], ["O", "2a", 0.575, 0.2616, 0.0086], ["O", "2a", 0.9188, 0.2358, 0.4933], ["O", "2a", 0.9873, 0.4737, 0.7909]], "relaxed_in": "r²SCAN+U (U = 2.5 eV on Fe and 1 eV on Cr)", "starting_structure": "a calculated one from the Materials Project"}, "ground_state": {"method": "r²SCAN+U", "program": "dft", "energy_above_hull_meV_per_atom": 30, "magnetic_order": "antiferromagnetic"}, "notes_on_the_results": {"notes": ["The second strongest line, at 240 cm⁻¹, is 88% as strong as the strongest, so a small error could make them change places.", "The Born charges, as means over directions and each element's atoms, are 2.48 for Ca, 4.31 for La, 4.83 for Fe, 5.72 for Cr and −2.89 for O. A line's dipole needn't follow from the mean Born charges, since their principal values run from 4.07 to 6.62 for Cr and from −4.86 to −1.68 for O."]}, "run_times": {"this_property": ["r²SCAN+U finite-difference Γ-point phonons with their ground state (40 atoms, 60 k-points, spin-polarised): 3.7 h on 16 vCPUs (Intel Xeon).", "r²SCAN+U single point with Berry-phase polarisation, 61 runs (40 atoms, 100 k-points, spin-polarised): 2.7 to 9.1 min each on 16 vCPUs (Intel Xeon), summing to 4.8 h.", "HSE06 single point (40 atoms, 16 k-points, spin-polarised): 42 min on 16 vCPUs (Intel Xeon).", "HSE06 DFPT permittivity and Born charges with their ground state (40 atoms, 16 k-points, further k-points of its own for the field's response, spin-polarised): 30 min on 32 vCPUs (Intel Xeon).", "Together these used 163 vCPU-hours."]}}